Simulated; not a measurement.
{"formula": "Cs6AgBr5", "space_group": "C2/m", "property": "refractive index and optical absorption", "method": {"name": "r²SCAN+rVV10 by independent particles, moved to HSE06's gap, without excitons, local fields, phonons or spin–orbit coupling", "program": "dft", "known_error": "In our tests on 54 crystals with direct gaps over 1.2 eV, it missed the refractive index measured below the gap by 3% on average, while Abbe numbers were about a quarter too high, and absorption near the edge was often only half the measured."}, "notes": ["The onsets share the error of HSE06's gap. In our tests on 80 compounds of Cu or Ag, HSE06 missed the measured gap by 0.35 eV on average, and was usually too narrow.", "Coordinates of k are in the reciprocal axes of the conventional cell.", "The remaining notes are on the crystal's structure and ground state.", "r²SCAN+rVV10 puts Cu's and Ag's filled d levels too high, so such a compound's gap is typically 1 to 2 eV too narrow, and can close."], "structure": {"cell": {"a": 8.889, "b": 15.398, "c": 8.888, "beta": 109.47}, "sites": [["Cs", "4i", 0.2551, 0, 0.7477], ["Cs", "8j", 0.2459, 0.3304, 0.7467], ["Ag", "2a", 0, 0, 0], ["Br", "2d", 0, 0.5, 0.5], ["Br", "4g", 0, 0.3329, 0], ["Br", "4h", 0, 0.1646, 0.5]], "relaxed_in": "r²SCAN+rVV10", "starting_structure": "a calculated one from the Alexandria database"}, "values": {"refractive_index_at_long_wavelengths": 1.74, "electronic_permittivity": 3.04, "refractive_index_at_589_nm": 1.84, "birefringence_at_long_wavelengths": 0.001, "birefringence_at_589_nm": 0.002, "abbe_number": 7.8, "onset_of_direct_absorption_at_1_per_μm_eV": 3.14, "onset_above_band_gap_eV": 0.03, "onset_of_direct_absorption_at_10_per_μm_eV": 3.23, "direct_absorption_at_589_nm_per_μm": 0, "efficiency_of_an_ideal_solar_cell_0.5_μm_thick_by_direct_absorption_percent": 3.1}, "ground_state": {"method": "r²SCAN+rVV10", "program": "dft", "energy_above_hull_meV_per_atom": 78, "magnetic_order": "none"}, "notes_on_the_results": {"notes": ["Every transition is moved up by 0.31 eV, which makes the least direct gap 3.14 eV, as in HSE06. The band gap in HSE06 is 3.11 eV, and without phonons nothing is absorbed between the two.", "The transition across r²SCAN+rVV10's least direct gap, at the zone-boundary point k = (0, 0, 0.5), is allowed: its Kane energy 2|p|²/m is 1.58 eV, as a mean over polarisations.", "The polarisations' onsets lie close together: their spread, from where one reaches 1 per μm to where all do, is 0.07 eV.", "Up to 10 eV, the mean ε₂, smoothed by 0.1 eV, has peaks of 4.5 at 3.5 eV, 2.1 at 6.2 eV and 2.4 at 7.5 eV.", "Sunlight (AM1.5G) offers 1.3 mA/cm² above the band gap of 3.11 eV, of which a film 500 nm thick on a mirror, with no reflection at its front, absorbs 1.2. With only the radiative loss of a perfect absorber with that gap, a film's efficiency would be 3.1%."]}, "run_times": {"this_property": ["HSE06 single point with band energies (12 atoms, 3×3×3 k-mesh, bands at 7 k-points): 24 s on 32 vCPUs (Intel Xeon).", "r²SCAN+rVV10 single point with independent-particle optics (12 atoms, 36 k-points, 148 bands, k·p interpolation between the k-points): 2.5 min on 4 vCPUs (Intel Xeon).", "r²SCAN+rVV10 single point with independent-particle optics (12 atoms, 36 k-points, 1 k-point for the optics, 35 empty bands): 92 s on 4 vCPUs (Intel Xeon).", "Together these used 29 vCPU-minutes."]}}